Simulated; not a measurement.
{"reaction": "[Cu(C₂H₄NO₂)₂(H₂O)₂] + e⁻ ⇌ [Cu(C₂H₄NO₂)₂]⁻ + 2 H₂O", "what": "Reduction of Cu(II) with 2 × glycinate, at a net charge of 0, to Cu(I), with no proton", "ligand": {"name": "glycinate", "as_a_neutral_molecule": "C₂H₅NO₂", "SMILES_without_its_movable_protons,_and_with_its_donors_numbered": "[NH2:1]CC([O-:2])=[O:3]"}, "about": "An equilibrium in water at 25 °C and infinite dilution, of the sort that decides what wet etches, cleans and polishes dissolve and keep in solution. A complex here has one central atom, and is given in its lowest form found, with whatever number of bound waters that has. Ions and ligands are crossed to fill series, so many of these species would really precipitate, polymerise or react further, or form too slowly to be seen, and none of that is considered.", "series": ["Reduction of M(II) with 2 × glycinate, at a net charge of 0, to M(I), with no proton", "Reduction of Cu(II) with 2 × L, at a net charge of 0, to Cu(I), with no proton", "Reduction of Cu(II) with n × glycinate, at a net charge of +2 − n, to Cu(I), with no proton", "Reduction of Cu(II) with 2 × glycinate, at a net charge of q, to Cu(I), with no proton"], "method": {"solvent": "There are two models of the water, both inside a continuum. The fuller one gives each solute 12 explicit outer waters, beyond any that are bound to its centre. The other has no outer waters. The continuum has no hydrogen bonds, and hydrates small or highly charged ions too weakly, so without outer waters a reaction that neutralises charge is often too favourable by many powers of ten.", "structures": "The learned potential OrbMol-v2, with a cheap continuum and corrections from DFT, searched the number of bound waters, the donors, the protons' places, the shape and the conformation. The lowest forms were then relaxed in B3LYP-D4 by PySCF, in C-PCM water with SMD's radii, with def2-SVP on H to F, def2-TZVP on heavier atoms (less the main groups' f functions), and diffuse functions on N, chalcogens and halogens. They were ranked by their free energy in ωB97M-V, the main method, less 8 kJ/mol for each bound water, which is our estimate of its gain from outer waters. The lowest was given outer waters, as were any close second and any likely form with one or two more bound waters, which may last only among outer ones. The lowest of those was then taken, by that method and the potential's vibrations, or by DFT's own where those were in doubt. It's used in every method. The model with no outer waters uses the form from which that cluster was begun, which needn't be its own lowest. Except under its clusters, a species is described below as it is with no outer waters.", "outer_waters": "The learned potential searched about 250 arrangements of the outer waters on that form, and B3LYP-D4 relaxed the whole of the likeliest cluster in which the solute keeps its protons and ligands. Its vibrations are from one-sided differences of DFT's forces, less the potential's estimate of their anharmonic error. A solute X has the chemical potential of X(H₂O)₁₂, less that of (H₂O)₁₂ at a twelfth of the liquid's concentration. One minimum so stands for the liquid's many arrangements. Bound waters may come off as it relaxes, which leaves more than 12 outer ones, and those further ones are subtracted at water's own chemical potential. The solute's conformation isn't searched again among the waters, so it may keep an inner hydrogen bond that they would really open. A free ligand, or an ion with only water's ligands, usually has the mean of two or three independent searches. Any CCSD(T) value with outer waters is ωB97M-V's, plus what CCSD(T) changes in the reaction without them, in which each proton is for this counted as H₃O⁺ less H₂O. There is none if a species has another form among the waters.", "free_energies": "All methods share the terms for nuclear motion: a rigid rotor with B3LYP-D4's unscaled harmonic vibrations, from differences of its forces, with Grimme's free-rotor entropy for modes under about 100 cm⁻¹. Small imaginary wavenumbers, which waters' nearly free turns often give, count as real. The terms include the spin's multiplicity and the symmetry number, which for a complex and its clusters is that of its donors on the nearest ideal polyhedron, halved if it's chiral and its ligand isn't. A linear complex has the whole molecule's, if that is larger. Other forms, conformers and orbital degeneracy aren't counted. Solutes are at 1 mol/L, and water is the pure liquid.", "energies": "Final energies are single points by PySCF, in the def2-TZVPD basis with density fitting, in SMD's continuum of water at 25 °C, with SMD18's radii for Br and I and at least 2 Å for each metal. Elements past Kr have def2's scalar-relativistic core potentials, and there is no other relativity, no spin–orbit coupling and no counterpoise correction. The second continuum is C-PCM, with 1.2 times the van der Waals radii (1.32 Å for H, and at least 2.4 Å for metals) and no surface tensions. The values in a vacuum are on the same structures. There most ions with two or more negative charges don't bind their last electrons, which only the basis holds in. Open shells are unrestricted. Several fillings of the centre's open shell were tried where its levels lie close.", "water": "With outer waters, a water molecule's chemical potential is the step from (H₂O)₁₂ to (H₂O)₁₃, by the means of about 16 searches of each. Without them, it's that of one molecule in the continuum, at 55.34 mol/L.", "protons": "With outer waters, the proton's chemical potential is calculated, as the step from (H₂O)₁₂ to H⁺(H₂O)₁₂. Without them it isn't calculated: its hydration free energy is −1112.5 kJ/mol, which Tissandier and colleagues derived from measurements (as given by Kelly, Cramer and Truhlar, J. Phys. Chem. B 111, 408).", "electrons": "The electron is at the standard hydrogen electrode, with H₂ gas at 1 bar calculated in the same method.", "properties": "Charges, spins and Wiberg's bond orders are of ωB97M-V's orbitals in SMD, in intrinsic atomic orbitals that are built on the free atoms' Hartree–Fock orbitals. The frontier levels are that calculation's too, where the lowest empty one is often a diffuse state, and the dipole is about the centre of mass.", "tests": "Of 464 species that were searched again with twice the starts, 13 came out over 14 kJ/mol lower with outer waters, which is 2.5 powers of ten in a constant, and 13 as much higher. The largest fall was 25 kJ/mol. Of 925 searches of outer waters on ions that had several, 1 ended over 25 kJ/mol above their middle one, or the lower of two. Such a stray is left out, but wouldn't be noticed in a complex with a ligand, which nearly always has only one. In 189 reactions with no outer waters, ωB97M-V/def2-QZVPPD was 2.9 kJ/mol from the main method on average (4.2% of their free energies' mean size). In 189 reactions with no outer waters, ωB97M-V by Psi4 was 0.9 kJ/mol from the main method on average (1.3% of their free energies' mean size).", "runs": "The runs below include those on rival forms, whose warnings needn't apply to the forms that are used."}, "results": [{"model": "with 12 outer waters", "equation": "[Cu(C₂H₄NO₂)₂(H₂O)₂] + e⁻ ⇌ [Cu(C₂H₄NO₂)₂]⁻ + 2 H₂O", "known_error": "Against 76 potentials that were measured, or follow from measured constants, ωB97M-V's values with 12 outer waters were 0.20 V off on average (34% of their mean size), with a mean error of +0.12. The other methods' average misses were: PBE0-D3(BJ) 0.19, r²SCAN-D4 0.31, CCSD(T) 0.08 (on 12). Between like-charged cases that differ only in the ion or the ligand, the 104 changes were off by 35% of their measured mean size, and 96% of the 83 of 0.2 V or more had the right sign. Within one oxidation state, the 46 changes were off by 14% of their measured mean size, and 100% of the 35 of 0.2 V or more had the right sign. The check of ωB97M-V, whose marks were 0.3 V, 50% and 85%, was passed. For the 5 with this case's charges, the mean error was +0.05, with a standard deviation of 0.33. For the 12 with this ion, the mean error was −0.09, with a standard deviation of 0.09. Too few have this ligand to give an error for those.", "scatter": "Independent searches of one solute's outer waters scatter by about 6 kJ/mol, which here is a standard deviation of about 0.08 in the value.", "standard potential against the hydrogen electrode, in V": {"ωB97M-V": -0.34, "PBE0-D3(BJ)": -0.24, "r²SCAN-D4": -0.45}, "agreement": "The 3 methods agree in sign, and span 0.21, or 62% of ωB97M-V's value. They share the structures and the model of the water, whose errors aren't in that spread."}, {"model": "with no outer waters", "equation": "[Cu(C₂H₄NO₂)₂(H₂O)] + e⁻ ⇌ [Cu(C₂H₄NO₂)₂]⁻ + H₂O", "known_error": "Against 76 potentials that were measured, or follow from measured constants, ωB97M-V's values with no outer waters were 0.47 V off on average (83% of their mean size), with a mean error of +0.43. The other methods' average misses were: PBE0-D3(BJ) 0.36, r²SCAN-D4 0.27, LC-ωPBE-D3(BJ) 0.44, CCSD(T) 0.29 (on 12). Between like-charged cases that differ only in the ion or the ligand, the 104 changes were off by 29% of their measured mean size, and 99% of the 83 of 0.2 V or more had the right sign. Within one oxidation state, the 46 changes were off by 18% of their measured mean size, and 100% of the 35 of 0.2 V or more had the right sign. The check of ωB97M-V, whose marks were 0.3 V, 50% and 85%, was missed. For the 5 with this case's charges, the mean error was +0.32, with a standard deviation of 0.23. For the 12 with this ion, the mean error was +0.38, with a standard deviation of 0.18. Too few have this ligand to give an error for those.", "standard potential against the hydrogen electrode, in V": {"ωB97M-V": -0.22, "PBE0-D3(BJ)": -0.46, "r²SCAN-D4": -0.63, "LC-ωPBE-D3(BJ)": -0.28}, "agreement": "The 4 methods agree in sign, and span 0.41, or 186% of ωB97M-V's value. They share the structures and the model of the water, whose errors aren't in that spread.", "in_another_continuum": {"ωB97M-V in C-PCM": -0.4}}], "free_energy's_parts_kJ_per_mol, with H₂ as the reductant": {"ωB97M-V energy in a vacuum": 1432.3, "ωB97M-V SMD solvation": -249.3, "the protons' cited hydration": -1112.5, "B3LYP-D4 nuclear motion, with spin and symmetry": -48.8, "total with no outer waters": 21.7, "ωB97M-V change to the model with outer waters": 10.7, "total with 12 outer waters": 32.4}, "species": [{"species": "[Cu(C₂H₄NO₂)₂(H₂O)]", "spin": "doublet", "spins_tried": ["doublet"], "ωB97M-V_⟨S²⟩": 0.752, "coordination_number": 5, "shape": "square pyramidal", "opposite_each_other": ["amine N of C₂H₄NO₂ and amine N of C₂H₄NO₂", "carboxyl O of C₂H₄NO₂ and carboxyl O of C₂H₄NO₂"], "bonds_to_the_centre": [{"donor": "carboxyl O of C₂H₄NO₂", "B3LYP-D4_lengths_Å": [1.982, 1.985], "ωB97M-V_bond_orders": [0.21, 0.21]}, {"donor": "amine N of C₂H₄NO₂", "B3LYP-D4_lengths_Å": [2.018, 2.018], "ωB97M-V_bond_orders": [0.23, 0.23]}, {"donor": "H₂O", "B3LYP-D4_lengths_Å": [2.384], "ωB97M-V_bond_orders": [0.05]}], "ωB97M-V_charges_e": {"Cu": 1.36, "C₂H₄NO₂, on average": -0.7, "H₂O": 0.03}, "ωB97M-V_spin_on_the_centre": 0.7, "most_positive_proton": {"on": "O", "ωB97M-V_charge_e": 0.421, "B3LYP-D4_bond_length_Å": 0.97}, "ωB97M-V_levels_eV": {"highest filled": -9.467, "lowest empty": -0.068}, "ωB97M-V_dipole_D": 3.66, "ωB97M-V_SMD_solvation_energy_kJ_per_mol": -179.6, "B3LYP-D4_zero_point_energy_kJ_per_mol": 431.0, "symmetry_number": 1.0, "searched": {"relaxations by the learned potential": 792, "constitutions ranked by DFT": 78, "forms that DFT began to relax": 11}, "other_forms": [{"form": "[Cu(C₂H₄NO₂)₂]", "spin": "doublet", "shape": "square planar", "donors": {"amine N of C₂H₄NO₂": 2, "carboxyl O of C₂H₄NO₂": 2}, "free_energy_above_it_with_no_outer_waters_kJ_per_mol": {"ωB97M-V": 1.9, "PBE0-D3(BJ)": -1.5, "r²SCAN-D4": 1.4, "LC-ωPBE-D3(BJ)": -2.4}}], "B3LYP-D4_harmonic_wavenumbers_cm⁻¹": "33 53 62 71 95 96 102 117 123 169 178 215 267 279 320 350 360 446 460 510 522 580 586 591 613 725 737 911 913 938 941 1063 1068 1077 1081 1157 1159 1312 1314 1346 1348 1384 1389 1426 1432 1572 1582 1583 1634 1642 3077 3077 3136 3136 3488 3490 3557 3558 3766 3844", "B3LYP-D4_atoms_Å": "Cu 0.000 0.000 0.000; N 0.615 -1.425 1.290; C 0.489 -2.749 0.653; C 0.366 -2.631 -0.867; O 0.483 -3.647 -1.569; O 0.109 -1.460 -1.335; H 1.592 -1.219 1.513; H 0.100 -1.386 2.172; H 1.333 -3.408 0.902; H -0.431 -3.237 1.008; N -0.881 1.338 -1.227; C -0.844 2.660 -0.579; C -0.704 2.531 0.938; O -0.345 1.379 1.385; O -0.904 3.521 1.657; H -0.430 1.359 -2.144; H -1.846 1.035 -1.382; H 0.040 3.211 -0.934; H -1.731 3.265 -0.818; O 2.165 0.867 -0.494; H 2.628 1.128 0.318; H 2.734 0.189 -0.890", "forms_compared_with_outer_waters": {"about": "Each is from its own search, and as DFT left it. Their free energies are by ωB97M-V and B3LYP-D4's vibrations, since the learned potential's were in doubt here.", "forms": [{"form": "[Cu(C₂H₄NO₂)₂(H₂O)₂]", "spin": "doublet", "shape": "octahedral", "donors": {"amine N of C₂H₄NO₂": 2, "carboxyl O of C₂H₄NO₂": 2, "H₂O": 2}, "free_energy_kJ_per_mol": 0}, {"form": "[Cu(C₂H₄NO₂)₂(H₂O)]", "spin": "doublet", "shape": "square pyramidal", "free_energy_kJ_per_mol": 10}]}, "its_clusters_with_outer_waters": [{"its_form_in_this_cluster": {"form": "[Cu(C₂H₄NO₂)₂(H₂O)₂]", "spin": "doublet", "shape": "octahedral", "donors": {"amine N of C₂H₄NO₂": 2, "carboxyl O of C₂H₄NO₂": 2, "H₂O": 2}}, "hydrogen_bonds_given_to_the_outer_waters": 8, "hydrogen_bonds_taken_from_them": 6, "ωB97M-V_charge_on_them_e": -0.03, "B3LYP-D4_bonds_to_the_centre_Å": {"carboxyl O of C₂H₄NO₂": [2.008, 2.013], "amine N of C₂H₄NO₂": [2.02, 2.023], "H₂O": [2.481, 2.515]}, "ωB97M-V_chemical_potential_less_that_with_no_outer_waters_kJ_per_mol": -25.6}], "the_first_cluster's_B3LYP-D4_atoms_Å": "Cu 0.000 0.000 0.000; N 0.770 -1.245 1.392; C 0.598 -2.637 0.953; C 0.426 -2.720 -0.558; O 0.611 -3.801 -1.150; O 0.062 -1.644 -1.152; H 1.765 -1.021 1.484; H 0.352 -1.091 2.318; H 1.433 -3.281 1.265; H -0.323 -3.050 1.395; N -0.839 1.234 -1.366; C -0.629 2.634 -0.972; C -0.319 2.748 0.511; O -0.008 1.671 1.122; O -0.340 3.871 1.065; H -0.496 1.069 -2.320; H -1.838 1.014 -1.376; H 0.246 3.039 -1.502; H -1.489 3.274 -1.217; O 2.285 0.578 -0.774; H 2.489 1.539 -0.850; H 2.393 0.185 -1.667; O -2.249 -0.687 0.891; H -2.829 -0.497 0.124; H -2.435 -0.013 1.576; O 2.340 4.057 1.960; H 2.414 3.304 2.571; H 1.378 4.113 1.778; O -3.524 -0.302 -1.580; H -2.948 -0.755 -2.248; H -4.430 -0.586 -1.775; O 0.061 0.592 -4.136; H 0.954 0.213 -3.947; H 0.160 1.127 -4.936; O 3.612 0.191 1.668; H 3.239 0.309 0.767; H 2.978 0.653 2.261; O 2.386 -0.609 -3.313; H 3.197 -0.496 -3.831; H 2.129 -1.562 -3.423; O 1.642 1.447 3.265; H 1.023 1.610 2.515; H 1.163 0.770 3.785; O 2.932 3.261 -0.644; H 2.785 3.528 0.296; H 3.882 3.382 -0.790; O -1.675 -1.453 -3.261; H -1.212 -0.734 -3.740; H -1.041 -1.662 -2.536; O 1.536 -3.181 -3.661; H 1.133 -3.453 -2.799; H 0.786 -3.107 -4.271; O -1.234 3.399 3.640; H -0.463 3.160 4.178; H -0.853 3.632 2.760; O -0.268 -0.483 4.091; H -1.103 -0.015 3.849; H -0.478 -1.012 4.874; O -2.431 0.973 3.181; H -3.251 0.942 3.696; H -2.058 1.880 3.330"}, {"species": "[Cu(C₂H₄NO₂)₂]⁻", "spin": "singlet", "coordination_number": 3, "shape": "distorted T-shaped", "opposite_each_other": ["amine N of C₂H₄NO₂ and amine N of C₂H₄NO₂"], "bonds_to_the_centre": [{"donor": "amine N of C₂H₄NO₂", "B3LYP-D4_lengths_Å": [1.951, 1.966], "ωB97M-V_bond_orders": [0.25, 0.24]}, {"donor": "carboxyl O of C₂H₄NO₂", "B3LYP-D4_lengths_Å": [2.352], "ωB97M-V_bond_orders": [0.05]}], "ωB97M-V_charges_e": {"Cu": 0.67, "C₂H₄NO₂, on average": -0.83}, "most_positive_proton": {"on": "N", "ωB97M-V_charge_e": 0.333, "B3LYP-D4_bond_length_Å": 1.023}, "ωB97M-V_levels_eV": {"highest filled": -8.235, "lowest empty": 0.893}, "ωB97M-V_dipole_D": 22.19, "ωB97M-V_SMD_solvation_energy_kJ_per_mol": -398.1, "B3LYP-D4_zero_point_energy_kJ_per_mol": 365.4, "symmetry_number": 1, "searched": {"relaxations by the learned potential": 528, "constitutions ranked by DFT": 48, "forms that DFT began to relax": 11}, "other_forms": [{"form": "[Cu(C₂H₄NO₂)₂]⁻", "spin": "singlet", "shape": "seesaw", "donors": {"amine N of C₂H₄NO₂": 2, "carboxyl O of C₂H₄NO₂": 2}, "free_energy_above_it_with_no_outer_waters_kJ_per_mol": {"ωB97M-V": -1.9, "PBE0-D3(BJ)": -1.4, "r²SCAN-D4": -2.6, "LC-ωPBE-D3(BJ)": -1.8}}], "B3LYP-D4_harmonic_wavenumbers_cm⁻¹": "14 25 40 66 80 97 110 165 198 252 270 414 484 492 502 565 572 600 612 696 706 895 897 952 968 1068 1071 1084 1111 1160 1172 1308 1313 1356 1359 1411 1416 1448 1456 1571 1585 1586 1589 3042 3061 3117 3122 3471 3475 3530 3539", "B3LYP-D4_atoms_Å": "Cu 0.000 0.000 0.000; N -0.109 1.229 1.531; C -1.509 1.480 1.927; C -2.420 0.255 1.743; O -3.544 0.305 2.305; O -2.001 -0.695 1.023; H 0.394 0.788 2.307; H 0.367 2.118 1.366; H -1.582 1.828 2.969; H -1.916 2.276 1.285; N 0.361 -1.077 -1.586; C -0.790 -1.869 -2.066; C -2.007 -1.015 -2.446; O -1.878 0.236 -2.492; O -3.061 -1.657 -2.713; H 0.674 -0.452 -2.334; H 1.147 -1.710 -1.413; H -0.515 -2.461 -2.956; H -1.087 -2.578 -1.280", "its_clusters_with_outer_waters": [{"hydrogen_bonds_given_to_the_outer_waters": 3, "hydrogen_bonds_taken_from_them": 8, "ωB97M-V_charge_on_them_e": -0.49, "B3LYP-D4_bonds_to_the_centre_Å": {"amine N of C₂H₄NO₂": [1.959, 1.969], "carboxyl O of C₂H₄NO₂": [2.341]}, "ωB97M-V_chemical_potential_less_that_with_no_outer_waters_kJ_per_mol": -31.0}], "the_first_cluster's_B3LYP-D4_atoms_Å": "Cu 0.000 0.000 0.000; N 0.012 1.551 1.213; C -1.345 2.046 1.512; C -2.429 0.968 1.453; O -3.567 1.278 1.907; O -2.143 -0.142 0.932; H 0.484 1.285 2.080; H 0.558 2.320 0.804; H -1.392 2.542 2.493; H -1.620 2.796 0.756; N 0.106 -1.455 -1.308; C -1.007 -1.417 -2.275; C -1.414 -0.016 -2.715; O -0.599 0.938 -2.585; O -2.576 0.110 -3.204; H 1.007 -1.451 -1.801; H 0.044 -2.352 -0.815; H -0.766 -1.985 -3.191; H -1.883 -1.895 -1.824; O -6.522 0.090 -1.109; H -6.236 -0.081 -0.174; H -7.413 -0.287 -1.171; O -4.585 -1.560 -2.267; H -3.882 -0.978 -2.641; H -5.287 -0.950 -1.944; O -4.280 3.853 2.454; H -4.180 3.974 3.410; H -3.984 2.923 2.286; O -5.562 -0.510 1.386; H -5.055 -1.297 1.103; H -4.852 0.152 1.594; O -1.286 -3.865 0.035; H -1.090 -4.126 0.947; H -2.125 -3.346 0.099; O -3.583 -2.299 0.217; H -3.088 -1.484 0.488; H -3.916 -2.094 -0.690; O -3.043 2.255 -4.872; H -3.537 2.892 -4.335; H -2.858 1.510 -4.250; O -1.308 3.427 -1.908; H -1.069 2.530 -2.265; H -1.382 4.000 -2.686; O 2.094 1.303 -2.439; H 2.312 1.468 -1.509; H 1.119 1.135 -2.437; O 2.759 -1.331 -2.923; H 3.508 -1.580 -2.361; H 2.628 -0.366 -2.758; O 0.959 3.932 -0.393; H 0.158 3.799 -0.953; H 1.697 3.676 -0.966; O -3.831 2.131 -1.480; H -3.566 1.377 -2.039; H -3.046 2.713 -1.521"}], "run_times": ["a search by a learned potential (OrbMol-v2, with a cheap continuum), with single points by B3LYP-D4 in C-PCM water in PySCF (28 atoms): 553 s on 16 vCPUs (AMD EPYC).", "relaxation of the likeliest forms by B3LYP-D4 in C-PCM water, in PySCF, 2 runs (25 atoms): 537 to 891 s each on 16 vCPUs (AMD EPYC).", "a search by a learned potential (OrbMol-v2, with a cheap continuum), with single points and forces by B3LYP-D4 in C-PCM water in PySCF, 4 runs (25 to 31 atoms): 683 to 1,223 s each on 16 vCPUs (AMD EPYC).", "a search by a learned potential (OrbMol-v2, with a cheap continuum), with single points by B3LYP-D4 in C-PCM water in PySCF (3 atoms): 18 s on 8 vCPUs (AMD EPYC).", "relaxation of the likeliest forms by B3LYP-D4 in C-PCM water, in PySCF (3 atoms): 17 s on 4 vCPUs (AMD EPYC).", "vibrations by B3LYP-D4 in C-PCM water, in PySCF, 2 runs (2 to 3 atoms): 5 to 7 s each on 4 vCPUs (AMD EPYC).", "def2-TZVPD single points in PySCF, in four functionals in SMD water, and in ωB97M-V also in C-PCM and a vacuum, 11 runs (2 to 25 atoms): 5 to 1,893 s each on 4 vCPUs (AMD EPYC, Intel Xeon).", "vibrations by B3LYP-D4 in C-PCM water, in PySCF, 4 runs (19 to 22 atoms): 338 to 980 s each on 16 vCPUs (AMD EPYC).", "a search for forms with more bound waters by a learned potential (OrbMol-v2, with a cheap continuum), with single points by B3LYP-D4 in C-PCM water in PySCF (25 atoms): 119 s on 8 vCPUs (AMD EPYC).", "a search of outer waters by a learned potential (OrbMol-v2, with a cheap continuum), 4 runs (55 to 61 atoms): 805 to 1,311 s each on 32 vCPUs (AMD EPYC, Intel Xeon).", "relaxation with outer waters by B3LYP-D4 in C-PCM water, in PySCF, 2 runs (58 to 61 atoms): 1,658 to 3,695 s each on 32 vCPUs (AMD EPYC).", "def2-TZVPD single points in PySCF, in three functionals in SMD water, 4 runs (55 to 61 atoms): 591 to 1,939 s each on 32 vCPUs (AMD EPYC, Intel Xeon).", "vibrations with outer waters by B3LYP-D4 in C-PCM water, in PySCF, 11 runs (55 to 61 atoms): 1,896 to 3,347 s each on 32 vCPUs (AMD EPYC, Intel Xeon).", "relaxation of the likeliest forms by B3LYP-D4 in C-PCM water, in PySCF, 2 runs (25 atoms): 930 to 1,131 s each on 8 vCPUs (AMD EPYC).", "relaxation with outer waters by B3LYP-D4 in C-PCM water, in PySCF, 2 runs (55 atoms): 1,138 to 1,213 s each on 16 vCPUs (AMD EPYC, Intel Xeon).", "relaxation by B3LYP-D4 in C-PCM water, in PySCF (2 atoms): 17 s on 4 vCPUs (AMD EPYC)."]}